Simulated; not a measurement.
{"material": "Nb₆C₅ on In₂AsP(001)", "family": "metallic compounds on III–V and II–VI semiconductors", "design": {"semiconductor": "In2AsP", "face": "(001)", "contact": "Nb6C5"}, "name": "Nb₆C₅ on In₂AsP(001)", "semiconductor": "In2AsP", "semiconductor_face": "(001)", "contact": "Nb6C5", "contact_structure": "relaxed from COD 1536531", "contact_space_group": "C2/m", "spin": "none, so any magnetic order is left out", "terminating_element": null, "segregated_element": null, "method": "Periodic cells of alternating semiconductor and contact, each with two interfaces and its own orientation of the contact, which takes the strain. The learned potential PET-MAD chose each cell's endings and arrangement. Our DFT code then relaxed all but the semiconductor's middle in r²SCAN (PAW, 480 eV). A barrier joins r²SCAN's Fermi level to the bulk's HSE06 band edges through the electrostatic potential in that middle, with spin–orbit coupling in the valence edge. It and the interface energy are means of the cell's two interfaces. The interface energy is against the bulk semiconductor and the strained contact, whose strain energy is the learned potential's, at the chemical potentials given, which are in the middle of any range that is left free, and against the pure element for any added atoms. That with no reservoir has each cell at the potentials that favour it least, of those that the two crystals allow with the difference between the two mixed elements held as given. A relaxation has settled once its forces are under 0.12 eV/Å and the next step promises under 0.03 eV, or once they are under 0.35 eV/Å and two steps have gained under 0.03 eV.", "check_against_measurements": {"summary": "This method failed its comparison with measurements on such contacts. Against 47 published barriers of cleanly laid contacts on III–V crystals, nearly all pure metals and two on an antimony-covered face, it was 0.30 eV off (root mean square), and 0.19 eV too low on average. The difference between two contacts on one crystal was 0.22 eV off, which is worse than the 0.17 eV of predicting none, though the difference between two semiconductors under one metal did beat that. These compounds, the ordered alloys and interface energies are unchecked. So these values are this method's, and aren't known to be a real contact's.", "properties": {}}, "notes": ["with one cell, the barrier is that of the arrangement found, and another search could give a different one", "arsenic's chemical potential is against its layers as r²SCAN relaxed them, which lie much further apart than in grey arsenic", "every interface is clean and at 0 K; the search lets the outer 3 to 4 Å of each crystal mix, which for a reactive metal can take up most or all of the contact, as that may be only 11 Å thick", "the search is short and can miss the lowest arrangement, and the barriers have no image lowering or band bending", "the k-mesh is shifted to leave out the zone's centre, so states at a band's very edge aren't sampled; a negative barrier means that the Fermi level lies in the band, and its size is rough", "VASP supplied the band edges' small steps from the k-mesh to the true extrema, and the spin–orbit shift", "the two mixed elements' chemical potentials differ as the energies of formation of InAs and InP do, or as nearly as the contact allows", "In₂AsP is an ordered crystal, which stands for the alloy with equal parts"], "caution": "Some of these results are doubtful; see the notes after them.", "electron_barrier_eV": -0.18, "hole_barrier_eV": 0.93, "hse06_band_gap_eV": 0.75, "interface_energy_J_per_m2": 0.98, "interface_energy_with_no_reservoir_J_per_m2": 1.79, "values_are": "means over the cells", "cells_without_a_result": 0, "barrier_standard_error_eV": 0.14, "barrier_standard_error_is": "from the 0.14 eV by which such a contact's cells usually scatter", "chemical_potentials_against_the_elements_eV": {"In": -0.37, "As": -0.39, "P": -0.37, "Nb": -0.69, "C": -0.83}, "cells": [{"contact_face": "(13-1)", "contact_strains_percent": [5.6, -1.4], "area_angstrom2": 108.3, "formula": "C50As26In51Nb72P32", "electron_barrier_eV": -0.18, "hole_barrier_eV": 0.93, "interface_energy_J_per_m2": 0.98, "rough_electron_barriers_at_the_semiconductors_upper_and_lower_faces_from_the_field_in_its_middle_eV": [-0.29, -0.08], "depth_of_the_deepest_atom_whose_bonding_differs_from_the_bulks_angstrom": 4.3, "k_mesh": [4, 2, 1], "largest_force_eV_per_angstrom": 0.053, "relaxation_settled": true, "thickest_mixed_layer_angstrom": 0.0, "contact_atoms": 122, "contact_atoms_over_3.6_angstrom_from_the_semiconductors": 79, "structure_from_the_learned_potential": {"lattice_angstrom": [[-8.495, 4.248, 0.0], [-8.495, -8.496, 0.0], [1.118, 1.102, 41.144]], "species": ["Nb", "Nb", "Nb", "Nb", "Nb", "Nb", "Nb", "Nb", "Nb", "Nb", "Nb", "Nb", "C", "C", "C", "C", "C", "C", "C", "C", "C", "C", "Nb", "Nb", "Nb", "Nb", "Nb", "Nb", "Nb", "Nb", "Nb", "Nb", "Nb", "Nb", "P", "P", "P", "P", "P", "P", "P", "As", "In", "In", "In", "In", "In", "In", "As", "As", "As", "As", "As", "As", "In", "In", "In", "In", "In", "In", "P", "P", "P", "P", "P", "P", "In", "In", "In", "In", "In", "In", "As", "As", "As", "As", "As", "As", "In", "In", "In", "In", "In", "In", "P", "P", "P", "P", "P", "P", "In", "In", "In", "In", "In", "In", "As", "As", "As", "As", "As", "As", "In", "In", "In", "In", "In", "In", "P", "P", "P", "P", "P", "P", "In", "In", "In", "In", "In", "In", "As", "As", "As", "As", "As", "As", "In", "In", "In", "In", "In", "In", "In", "In", "In", "P", "As", "P", "P", "P", "P", "P", "P", "Nb", "Nb", "Nb", "Nb", "Nb", "Nb", "Nb", "Nb", "Nb", "Nb", "Nb", "Nb", "C", "C", "C", "C", "C", "C", "C", "C", "C", "C", "Nb", "Nb", "Nb", "Nb", "Nb", "Nb", "Nb", "Nb", "Nb", "Nb", "Nb", "Nb", "C", "C", "C", "C", "C", "C", "C", "C", "C", "C", "Nb", "Nb", "Nb", "Nb", "Nb", "Nb", "Nb", "Nb", "Nb", "Nb", "Nb", "Nb", "C", "C", "C", "C", "C", "C", "C", "C", "C", "C", "Nb", "Nb", "Nb", "Nb", "Nb", "Nb", "Nb", "Nb", "Nb", "Nb", "Nb", "Nb", "C", "C", "C", "C", "C", "C", "C", "C", "C", "C"], "cartesian_positions_angstrom": [[-10.932, -5.642, -17.918], [-10.912, 0.741, -17.909], [-5.417, -5.337, -17.925], [-5.384, 1.011, -17.927], [-5.403, -2.102, -17.904], [-13.918, -4.201, -17.849], [-8.191, -3.921, -17.817], [-2.585, -0.34, -17.812], [-8.164, -0.674, -17.809], [-11.184, -2.477, -17.805], [-8.15, 2.443, -17.795], [-8.16, -7.024, -17.79], [-7.253, -2.269, -16.594], [-4.388, -0.5, -16.582], [-7.288, -5.416, -16.549], [-10.165, -4.02, -16.566], [-10.103, -7.199, -16.552], [-10.158, -0.807, -16.555], [-7.265, 0.888, -16.537], [-12.902, -2.561, -16.541], [-10.017, 2.361, -16.532], [-15.727, -4.379, -16.506], [-9.247, -2.366, -15.513], [-6.262, -0.698, -15.48], [-9.231, -5.59, -15.411], [-14.771, -2.684, -15.41], [-9.095, 0.791, -15.39], [-12.079, -0.84, -15.374], [-0.567, -0.22, -15.387], [-6.379, 2.504, -15.354], [-3.475, 1.148, -15.362], [-3.298, -1.811, -15.361], [-6.564, -3.786, -15.313], [-11.935, -4.037, -15.232], [-4.648, -3.174, -13.876], [-7.842, -1.345, -13.7], [-13.154, -5.736, -13.664], [-8.022, -6.921, -13.62], [-10.928, -2.248, -13.617], [-8.172, 2.299, -13.567], [-13.135, -2.338, -13.42], [-10.806, -6.059, -13.388], [-4.209, -0.189, -12.712], [-8.268, -4.128, -12.7], [-8.441, 0.263, -11.868], [-0.118, -0.094, -11.81], [-4.354, -4.397, -11.694], [-12.796, -4.232, -11.555], [-6.145, 0.033, -10.653], [-10.362, -4.199, -10.628], [-2.383, -0.024, -10.601], [-10.59, 0.009, -10.428], [-6.624, -4.255, -10.498], [-15.009, -4.269, -10.266], [-6.346, 2.015, -8.9], [-10.613, -6.342, -9.02], [-10.59, -2.189, -8.934], [-14.893, -2.062, -8.877], [-6.374, -2.068, -8.999], [-10.637, 2.192, -8.928], [-12.742, -6.372, -7.501], [-8.495, -6.372, -7.501], [-8.495, -2.124, -7.501], [-12.742, -2.124, -7.501], [-4.247, -2.124, -7.501], [-8.495, 2.124, -7.501], [-12.742, -4.248, -6.048], [-8.495, -4.248, -6.048], [-8.495, 0.0, -6.048], [-12.742, 0.0, -6.048], [-4.247, 0.0, -6.048], [0.0, 0.0, -6.048], [-14.866, -4.248, -4.501], [-10.618, -4.248, -4.501], [-10.618, 0.0, -4.501], [-6.371, -4.248, -4.501], [-6.371, 0.0, -4.501], [-2.124, 0.0, -4.501], [-6.371, 2.124, -2.952], [-10.618, -6.372, -2.952], [-10.618, -2.124, -2.952], [-14.866, -2.124, -2.952], [-6.371, -2.124, -2.952], [-10.618, 2.124, -2.952], [-12.742, -6.372, -1.5], [-8.495, -6.372, -1.5], [-8.495, -2.124, -1.5], [-12.742, -2.124, -1.5], [-4.247, -2.124, -1.5], [-8.495, 2.124, -1.5], [-12.742, -4.248, -0.047], [-8.495, -4.248, -0.047], [-8.495, 0.0, -0.047], [-12.742, 0.0, -0.047], [-4.247, 0.0, -0.047], [0.0, 0.0, -0.047], [-14.866, -4.248, 1.5], [-10.618, -4.248, 1.5], [-10.618, 0.0, 1.5], [-6.371, -4.248, 1.5], [-6.371, 0.0, 1.5], [-2.124, 0.0, 1.5], [-6.371, 2.124, 3.048], [-10.618, -6.372, 3.048], [-10.618, -2.124, 3.048], [-14.866, -2.124, 3.048], [-6.371, -2.124, 3.048], [-10.618, 2.124, 3.048], [-12.742, -6.372, 4.501], [-8.495, -6.372, 4.501], [-8.495, -2.124, 4.501], [-12.742, -2.124, 4.501], [-4.247, -2.124, 4.501], [-8.495, 2.124, 4.501], [-12.742, -4.248, 5.954], [-8.495, -4.248, 5.954], [-8.495, 0.0, 5.954], [-12.742, 0.0, 5.954], [-4.247, 0.0, 5.954], [0.0, 0.0, 5.954], [-14.866, -4.248, 7.501], [-10.618, -4.248, 7.501], [-10.618, 0.0, 7.501], [-6.371, -4.248, 7.501], [-6.371, 0.0, 7.501], [-2.124, 0.0, 7.501], [-6.395, 2.054, 9.142], [-10.903, -6.413, 9.15], [-10.96, -2.088, 9.027], [-14.56, -2.084, 8.973], [-6.063, -2.166, 9.07], [-11.072, 2.107, 9.022], [-4.344, -0.762, 10.925], [-12.819, -3.143, 10.95], [-16.052, -4.636, 10.922], [-12.756, -6.116, 11.201], [-4.23, -4.1, 11.265], [-9.937, -7.499, 11.383], [-7.061, 0.518, 11.388], [-9.963, -1.453, 11.381], [-7.133, -6.046, 11.364], [-7.131, -2.71, 11.433], [-9.995, 1.965, 11.407], [-3.262, 0.835, 13.092], [-8.953, 0.382, 13.029], [-6.185, -4.306, 13.057], [-6.18, 2.114, 13.114], [-6.252, -1.11, 13.14], [-11.728, -1.406, 13.143], [-8.922, -6.065, 13.165], [-11.978, -4.637, 13.225], [-3.368, -2.506, 13.192], [-14.734, -3.224, 13.232], [-8.946, -2.8, 13.213], [-9.121, 3.508, 13.242], [-10.896, -2.982, 14.315], [-10.879, -6.134, 14.334], [-5.248, -2.644, 14.315], [-8.055, 1.989, 14.315], [-8.072, -1.221, 14.318], [-8.022, -4.395, 14.323], [-2.45, -0.808, 14.333], [-10.883, 0.205, 14.31], [-8.088, -7.57, 14.349], [-13.731, -4.757, 14.368], [-10.0, -4.559, 15.54], [-15.529, -4.869, 15.573], [-9.999, 1.79, 15.547], [-6.992, -2.759, 15.57], [-10.003, -7.648, 15.589], [-9.986, -1.286, 15.568], [-4.23, -0.998, 15.646], [-12.73, -3.107, 15.67], [-7.233, 0.431, 15.654], [-12.76, -6.228, 15.735], [-4.255, -4.101, 15.724], [-7.218, -5.926, 15.709], [-6.166, -4.283, 16.903], [-6.175, 2.089, 16.9], [-3.352, -2.51, 16.888], [-11.846, -4.63, 16.899], [-8.999, 0.312, 16.889], [-9.003, -6.051, 16.91], [-14.651, -3.23, 16.926], [-6.161, -1.106, 16.905], [-11.82, -1.45, 16.914], [-3.335, 0.672, 16.914], [-13.767, -1.635, 18.094], [-5.277, 0.481, 18.074], [-10.755, 0.197, 18.105], [-10.757, -6.169, 18.112], [-5.284, -2.596, 18.131], [-13.779, -4.716, 18.14], [-7.981, 1.926, 18.218], [-7.984, -4.445, 18.233], [-2.52, -0.878, 18.243], [-11.016, -2.997, 18.252], [-8.003, -7.535, 18.291], [-8.004, -1.161, 18.282], [-9.941, -7.721, 19.447], [-9.942, -1.344, 19.45], [-7.115, -5.948, 19.46], [-7.117, 0.426, 19.45], [-12.766, -3.119, 19.47], [-4.27, -0.996, 19.456], [-9.92, 1.832, 19.463], [-9.922, -4.538, 19.467], [-15.586, -4.893, 19.474], [-7.096, -2.767, 19.469], [-9.03, 3.424, 20.634], [-9.036, -2.948, 20.632], [-14.517, -3.24, 20.687], [-6.026, -1.12, 20.666], [-9.055, -6.04, 20.696], [-9.056, 0.336, 20.693], [-11.76, -1.508, 20.791], [-3.254, 0.612, 20.782], [-6.278, -4.311, 20.81], [-6.272, 2.057, 20.809], [-3.269, -2.473, 20.836], [-11.769, -4.598, 20.85], [-5.22, -2.662, 22.01], [-13.694, -4.784, 22.023], [-2.373, -0.876, 22.004], [-10.891, -3.007, 22.014], [-8.027, 1.945, 22.017], [-8.043, -4.436, 22.018], [-13.683, -1.602, 22.041], [-5.183, 0.511, 22.025], [-10.869, 0.18, 22.02], [-10.861, -6.21, 22.023]]}, "structure_relaxed_in_r2scan": {"lattice_angstrom": [[-8.495, 4.248, 0.0], [-8.495, -8.496, 0.0], [1.122, 1.039, 41.217]], "species": ["Nb", "Nb", "Nb", "Nb", "Nb", "Nb", "Nb", "Nb", "Nb", "Nb", "Nb", "Nb", "C", "C", "C", "C", "C", "C", "C", "C", "C", "C", "Nb", "Nb", "Nb", "Nb", "Nb", "Nb", "Nb", "Nb", "Nb", "Nb", "Nb", "Nb", "P", "P", "P", "P", "P", "P", "P", "As", "In", "In", "In", "In", "In", "In", "As", "As", "As", "As", "As", "As", "In", "In", "In", "In", "In", "In", "P", "P", "P", "P", "P", "P", "In", "In", "In", "In", "In", "In", "As", "As", "As", "As", "As", "As", "In", "In", "In", "In", "In", "In", "P", "P", "P", "P", "P", "P", "In", "In", "In", "In", "In", "In", "As", "As", "As", "As", "As", "As", "In", "In", "In", "In", "In", "In", "P", "P", "P", "P", "P", "P", "In", "In", "In", "In", "In", "In", "As", "As", "As", "As", "As", "As", "In", "In", "In", "In", "In", "In", "In", "In", "In", "P", "As", "P", "P", "P", "P", "P", "P", "Nb", "Nb", "Nb", "Nb", "Nb", "Nb", "Nb", "Nb", "Nb", "Nb", "Nb", "Nb", "C", "C", "C", "C", "C", "C", "C", "C", "C", "C", "Nb", "Nb", "Nb", "Nb", "Nb", "Nb", "Nb", "Nb", "Nb", "Nb", "Nb", "Nb", "C", "C", "C", "C", "C", "C", "C", "C", "C", "C", "Nb", "Nb", "Nb", "Nb", "Nb", "Nb", "Nb", "Nb", "Nb", "Nb", "Nb", "Nb", "C", "C", "C", "C", "C", "C", "C", "C", "C", "C", "Nb", "Nb", "Nb", "Nb", "Nb", "Nb", "Nb", "Nb", "Nb", "Nb", "Nb", "Nb", "C", "C", "C", "C", "C", "C", "C", "C", "C", "C"], "cartesian_positions_angstrom": [[-10.937, -5.575, -17.934], [-10.948, 0.78, -17.974], [-5.434, -5.279, -17.948], [-5.422, 1.07, -17.98], [-5.42, -2.038, -17.948], [-13.952, -4.148, -17.881], [-8.173, -3.852, -17.824], [-2.647, -0.279, -17.819], [-8.191, -0.596, -17.872], [-11.223, -2.425, -17.819], [-8.162, 2.52, -17.838], [-8.176, -6.949, -17.818], [-7.255, -2.174, -16.661], [-4.431, -0.414, -16.611], [-7.28, -5.344, -16.558], [-10.17, -3.945, -16.576], [-10.106, -7.14, -16.607], [-10.17, -0.746, -16.601], [-7.322, 0.96, -16.626], [-12.92, -2.534, -16.569], [-10.086, 2.416, -16.587], [-15.748, -4.312, -16.565], [-9.231, -2.295, -15.557], [-6.326, -0.598, -15.553], [-9.208, -5.534, -15.401], [-14.809, -2.644, -15.44], [-9.158, 0.9, -15.471], [-12.066, -0.829, -15.362], [-0.585, -0.144, -15.453], [-6.438, 2.542, -15.396], [-3.489, 1.219, -15.368], [-3.393, -1.737, -15.349], [-6.551, -3.625, -15.304], [-11.97, -4.038, -15.242], [-4.519, -3.288, -13.854], [-7.63, -1.632, -13.662], [-13.264, -5.873, -13.647], [-8.048, -7.02, -13.655], [-10.893, -2.269, -13.65], [-8.257, 2.291, -13.6], [-13.163, -2.364, -13.47], [-10.776, -6.026, -13.392], [-4.235, -0.215, -12.711], [-8.29, -4.147, -12.7], [-8.458, 0.155, -12.012], [-0.114, -0.137, -11.784], [-4.345, -4.498, -11.689], [-12.734, -4.284, -11.67], [-6.185, 0.014, -10.668], [-10.362, -4.216, -10.606], [-2.396, -0.025, -10.587], [-10.568, -0.028, -10.446], [-6.624, -4.297, -10.486], [-14.942, -4.289, -10.312], [-6.345, 2.003, -8.93], [-10.614, -6.353, -9.021], [-10.589, -2.196, -8.937], [-14.884, -2.105, -8.89], [-6.372, -2.09, -9.021], [-10.64, 2.16, -8.952], [-12.742, -6.372, -7.501], [-8.495, -6.372, -7.501], [-8.495, -2.124, -7.501], [-12.742, -2.124, -7.501], [-4.247, -2.124, -7.501], [-8.495, 2.124, -7.501], [-12.742, -4.248, -6.048], [-8.495, -4.248, -6.048], [-8.495, 0.0, -6.048], [-12.742, 0.0, -6.048], [-4.247, 0.0, -6.048], [0.0, 0.0, -6.048], [-14.866, -4.248, -4.501], [-10.618, -4.248, -4.501], [-10.618, 0.0, -4.501], [-6.371, -4.248, -4.501], [-6.371, 0.0, -4.501], [-2.124, 0.0, -4.501], [-6.371, 2.124, -2.952], [-10.618, -6.372, -2.952], [-10.618, -2.124, -2.952], [-14.866, -2.124, -2.952], [-6.371, -2.124, -2.952], [-10.618, 2.124, -2.952], [-12.742, -6.372, -1.5], [-8.495, -6.372, -1.5], [-8.495, -2.124, -1.5], [-12.742, -2.124, -1.5], [-4.247, -2.124, -1.5], [-8.495, 2.124, -1.5], [-12.742, -4.248, -0.047], [-8.495, -4.248, -0.047], [-8.495, 0.0, -0.047], [-12.742, 0.0, -0.047], [-4.247, 0.0, -0.047], [0.0, 0.0, -0.047], [-14.866, -4.248, 1.5], [-10.618, -4.248, 1.5], [-10.618, 0.0, 1.5], [-6.371, -4.248, 1.5], [-6.371, 0.0, 1.5], [-2.124, 0.0, 1.5], [-6.371, 2.124, 3.048], [-10.618, -6.372, 3.048], [-10.618, -2.124, 3.048], [-14.866, -2.124, 3.048], [-6.371, -2.124, 3.048], [-10.618, 2.124, 3.048], [-12.742, -6.372, 4.501], [-8.495, -6.372, 4.501], [-8.495, -2.124, 4.501], [-12.742, -2.124, 4.501], [-4.247, -2.124, 4.501], [-8.495, 2.124, 4.501], [-12.742, -4.248, 5.954], [-8.495, -4.248, 5.954], [-8.495, 0.0, 5.954], [-12.742, 0.0, 5.954], [-4.247, 0.0, 5.954], [0.0, 0.0, 5.954], [-14.866, -4.248, 7.501], [-10.618, -4.248, 7.501], [-10.618, 0.0, 7.501], [-6.371, -4.248, 7.501], [-6.371, 0.0, 7.501], [-2.124, 0.0, 7.501], [-6.504, 2.04, 9.178], [-10.907, -6.382, 9.193], [-10.831, -2.102, 9.033], [-14.656, -2.094, 8.985], [-6.187, -2.164, 9.092], [-10.899, 2.122, 9.019], [-4.338, -0.837, 10.923], [-12.795, -3.041, 10.97], [-16.133, -4.655, 10.928], [-12.816, -6.158, 11.258], [-4.278, -4.143, 11.263], [-9.983, -7.503, 11.412], [-7.064, 0.487, 11.43], [-9.998, -1.477, 11.414], [-7.119, -6.03, 11.382], [-7.135, -2.706, 11.484], [-10.053, 1.937, 11.449], [-3.271, 0.837, 13.121], [-8.972, 0.364, 13.087], [-6.222, -4.316, 13.077], [-6.216, 2.076, 13.164], [-6.278, -1.11, 13.194], [-11.72, -1.412, 13.19], [-8.923, -6.097, 13.194], [-11.982, -4.674, 13.27], [-3.388, -2.561, 13.242], [-14.769, -3.254, 13.248], [-8.979, -2.826, 13.263], [-9.181, 3.456, 13.279], [-10.923, -3.01, 14.36], [-10.882, -6.152, 14.377], [-5.272, -2.655, 14.374], [-8.084, 1.98, 14.389], [-8.087, -1.255, 14.376], [-8.039, -4.401, 14.39], [-2.477, -0.839, 14.382], [-10.885, 0.186, 14.383], [-8.118, -7.609, 14.387], [-13.734, -4.768, 14.394], [-10.002, -4.586, 15.57], [-15.532, -4.886, 15.595], [-10.024, 1.768, 15.6], [-6.994, -2.774, 15.614], [-10.032, -7.67, 15.632], [-10.006, -1.312, 15.614], [-4.232, -1.016, 15.683], [-12.726, -3.12, 15.733], [-7.264, 0.396, 15.725], [-12.769, -6.235, 15.814], [-4.267, -4.119, 15.784], [-7.226, -5.946, 15.763], [-6.174, -4.304, 16.942], [-6.177, 2.072, 16.949], [-3.378, -2.53, 16.942], [-11.85, -4.642, 16.959], [-9.012, 0.296, 16.94], [-9.008, -6.075, 16.94], [-14.675, -3.243, 16.975], [-6.194, -1.126, 16.96], [-11.827, -1.466, 16.968], [-3.353, 0.661, 16.961], [-13.775, -1.653, 18.124], [-5.28, 0.458, 18.107], [-10.756, 0.183, 18.145], [-10.748, -6.164, 18.151], [-5.308, -2.627, 18.175], [-13.809, -4.743, 18.175], [-7.973, 1.927, 18.265], [-7.971, -4.451, 18.287], [-2.536, -0.89, 18.291], [-11.039, -3.007, 18.307], [-8.007, -7.544, 18.349], [-8.006, -1.165, 18.356], [-9.956, -7.724, 19.485], [-9.959, -1.353, 19.486], [-7.117, -5.952, 19.514], [-7.115, 0.418, 19.504], [-12.778, -3.124, 19.515], [-4.278, -1.001, 19.495], [-9.94, 1.829, 19.49], [-9.938, -4.541, 19.501], [-15.605, -4.893, 19.518], [-7.115, -2.776, 19.524], [-9.052, 3.417, 20.663], [-9.063, -2.954, 20.663], [-14.52, -3.23, 20.708], [-6.027, -1.121, 20.697], [-9.084, -6.054, 20.728], [-9.088, 0.319, 20.723], [-11.764, -1.495, 20.848], [-3.25, 0.624, 20.829], [-6.306, -4.314, 20.863], [-6.307, 2.049, 20.838], [-3.285, -2.475, 20.887], [-11.779, -4.59, 20.905], [-5.232, -2.669, 22.053], [-13.716, -4.783, 22.045], [-2.378, -0.878, 22.036], [-10.891, -3.006, 22.061], [-8.058, 1.955, 22.04], [-8.062, -4.423, 22.065], [-13.692, -1.595, 22.083], [-5.203, 0.517, 22.038], [-10.889, 0.171, 22.064], [-10.884, -6.205, 22.054]]}}], "notes_on_the_results": {"notes": ["in cell 1 the two interfaces together are rich in the semiconductor's anions, as the search could choose among a face's endings and add atoms; a real contact with fewer to draw on could have another barrier", "at electron barriers under 0.10 eV the Fermi level is inside r²SCAN's own conduction band, whose electrons may hold the barrier up", "the search could add or remove atoms at the chemical potentials given, as if from a reservoir, and the interface energy includes what that gained; had the two crystals been their only source, with pure elements left over or the alloy's proportions shifted, the same cells would give 1.79 J/m², or less if those elements reacted in turn", "along (001) this ordered alloy is a stack of pure planes, and the search tried only three of each face's four endings, so which parent compound's layer meets the contact, and a surplus of up to a plane, may come from that limit or from only a slight preference"]}, "run_times": ["structure search with the learned potential PET-MAD, 3 runs (231 to 252 atoms): 798 to 1,877 s each on 16 vCPUs (AMD EPYC, Intel Xeon).", "r²SCAN relaxation in our DFT code (231 atoms): 273 s on 60 vCPUs (AMD EPYC).", "r²SCAN single point in our DFT code (231 atoms): 265 s on 60 vCPUs (AMD EPYC)."]}